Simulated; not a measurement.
{"formula": "Ba3Y4O9", "space_group": "R32", "property": "Pockels effect", "method": {"name": "r²SCAN perturbation theory for χ⁽²⁾, the Raman tensors, the Born charges and the vibrations at Γ, in a clamped cell at 0 K and at low optical frequency", "program": "The DFT code, with our own scripts for combining those by Veithen, Gonze and Ghosez's formula", "known_error": "The error of these figures isn't known, since our tests against measurement counted no such run."}, "notes": ["A direction in square brackets is a lattice vector's.", "The remaining notes are on the crystal's structure and ground state.", "The gap in r²SCAN is typically 20 to 30% too narrow, by our tests."], "caution": "Some of these results are doubtful; see the notes after them.", "structure": {"cell": {"a": 6.096, "c": 25.438}, "sites": [["Ba", "3a", 0, 0, 0], ["Ba", "6c", 0, 0, 0.4169], ["Y", "6c", 0, 0, 0.1565], ["Y", "6c", 0, 0, 0.2819], ["O", "9d", 0.4357, 0, 0], ["O", "18f", 0.0138, 0.5694, 0.4437]], "relaxed_in": "r²SCAN", "starting_structure": "a calculated one from the Materials Project"}, "values": {"largest_r_pm_per_V": null, "largest_n3r_pm_per_V": null, "largest_n3r_over_the_permittivity_along_the_field_pm_per_V": null}, "ground_state": {"method": "r²SCAN", "program": "dft", "energy_above_hull_meV_per_atom": 24, "magnetic_order": "none"}, "notes_on_the_results": {"notes": ["This run failed a check, so its figures are only in these notes, as calculated, and aren't given as values. A polar vibration, at 12 cm⁻¹, is too near zero to tell whether the crystal would distort, since for such a vibration a real frequency under 20 cm⁻¹ can't be told from an imaginary one. That vibration's kinetic energy is 81% Ba and 12% O.", "The electrons' response keeps r²SCAN's own gap, which is about 3.9 eV on its k-mesh, though a mesh can miss the band edges. The cell is clamped, as above its acoustic resonances, so the part that a piezoelectric strain adds is left out.", "r in pm/V, with its electrons' and its ions' parts in brackets, and x along a and z along c: r₁₁ = +0.69 (+0.11, +0.58), r₄₁ = −0.11 (0.00, −0.11), and symmetry gives the rest.", "The largest coefficient for any polarisation of the light and direction of the field is 0.70 pm/V, for light polarised at θ = 81° from z and φ = −30° from x, and a field along [110]. The clamped permittivity along that field is 20.0.", "Of that coefficient, taken as positive, the electrons give +0.11 pm/V and the ions +0.60. The ions' largest parts come from the vibrations at 148 cm⁻¹ (−1.12 pm/V, with its kinetic energy 59% on O, 27% on Ba and 14% on Y), 110 cm⁻¹ (+0.91 pm/V, with 77% on Ba, 13% on Y and 10% on O) and 83 cm⁻¹ (+0.40 pm/V, with 73% on Ba, 15% on Y and 12% on O). An error of 0.06 eV/Å² in the force constants could change the largest r by up to about 0.08 pm/V.", "The electrons' refractive index n at low frequency is 1.968 for light polarised across c and 1.991 along it. A field E changes the refractive index n by −n³rE/2.", "The product n³r reaches 5.36 pm/V, for about the same light and field as r.", "The ratio of n³r to the clamped permittivity along the field reaches 0.27 pm/V, for about the same light and field as r.", "The k-points, the basis and the real-space grids leave an error of up to about 6% of the largest entry of χ⁽²⁾ or of the Raman tensors. That is the program's own bound, whose part from the k-points was 2 to 25 times the true error in our tests.", "The remaining notes are on the crystal's structure and ground state.", "The crystal's relaxation began in space group R3 with 16 atoms in the primitive cell, and ended within 0.03 Å of the higher symmetry of space group R32."]}, "run_times": {"this_property": ["r²SCAN DFPT Raman tensors and χ⁽²⁾ with their ground state, 2 runs (16 atoms, 3×3×3 k-mesh, 4×4×4 k-mesh for the field's response in a reduced basis): 14 to 17 min each on 16 vCPUs (AMD EPYC).", "r²SCAN DFPT Γ-point phonons, permittivity and Born charges with their ground state (16 atoms, 32 k-points, 144-point k-mesh for the field's response in a reduced basis): 13 min on 16 vCPUs (Intel Xeon).", "Together these used 12 vCPU-hours."]}}